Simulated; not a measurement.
{"formula": "Ni5O4(AsO4)2", "space_group": "C2", "property": "electric field gradients and quadrupole couplings", "method": {"name": "r²SCAN+U (U = 2.4 eV on Ni)", "program": "our DFT code", "known_error": "In our tests on 74 crystals, none a known magnet or with a U, 83 quadrupole couplings lay typically 10% from the measured ones, but small ones can be far off, and in four salts with nearly degenerate d orbitals Fe's Mössbauer splittings were mostly 1.6 to 3 times too large."}, "notes": ["The gradients are for atoms at rest. Vzz is the tensor's principal value of largest size. A coupling is the size of eQVzz/h, for the isotope's tabulated quadrupole moment Q (Stone, IAEA, INDC(NDS)-0833, 2021). A site's number counts its element's sites in the structure's order.", "The gradients are those of the magnetic state, whose order, uneven filling of the orbitals or slight distortion can give a site a gradient or an asymmetry that the structure's symmetry forbids. Where it makes a site's atoms differ, the largest is given. An NQR line leaves out the hyperfine field of that order, which would split it.", "The remaining notes are on the crystal's structure and ground state.", "In our tests on oxides, the gap in r²SCAN with a U missed measured ones by 0.5 eV on average, and was about as often too wide as too narrow.", "r²SCAN+U can choose the wrong magnetic order, or give one to a crystal that really has none.", "With a U, an order of the d orbitals can distort a crystal far more than it really does."], "caution": "Some of these results are doubtful; see the notes after them.", "values": {"sites": {"Ni1": {"Vzz_1e21_V_per_m2": 2.17, "asymmetry": 0.52, "isotope": "61Ni", "quadrupole_coupling_size_MHz": 8.49, "highest_NQR_line_MHz": 4.43}, "Ni2": {"Vzz_1e21_V_per_m2": 2.92, "asymmetry": 0.16, "isotope": "61Ni", "quadrupole_coupling_size_MHz": 11.4, "highest_NQR_line_MHz": 5.74}, "Ni3": {"Vzz_1e21_V_per_m2": 5.21, "asymmetry": 0.13, "isotope": "61Ni", "quadrupole_coupling_size_MHz": 20.4, "highest_NQR_line_MHz": 10.2}, "Ni4": {"Vzz_1e21_V_per_m2": 0.63, "asymmetry": 0.24, "isotope": "61Ni", "quadrupole_coupling_size_MHz": 2.47, "highest_NQR_line_MHz": 1.25}, "Ni5": {"Vzz_1e21_V_per_m2": -7.53, "asymmetry": 0.09, "isotope": "61Ni", "quadrupole_coupling_size_MHz": 29.5, "highest_NQR_line_MHz": 14.8}, "As": {"Vzz_1e21_V_per_m2": 3.64, "asymmetry": 0.81, "Vzz_axis": "at 82° to its shortest bond (to O)", "isotope": "75As", "quadrupole_coupling_size_MHz": 27.4, "highest_NQR_line_MHz": 15.1}, "O1": {"Vzz_1e21_V_per_m2": -6.32, "asymmetry": 0.72, "isotope": "17O", "quadrupole_coupling_size_MHz": 3.91, "highest_NQR_line_MHz": 1.08}, "O2": {"Vzz_1e21_V_per_m2": -9.55, "asymmetry": 0.39, "isotope": "17O", "quadrupole_coupling_size_MHz": 5.91, "highest_NQR_line_MHz": 1.73}, "O3": {"Vzz_1e21_V_per_m2": 13.7, "asymmetry": 0.6, "isotope": "17O", "quadrupole_coupling_size_MHz": 8.46, "highest_NQR_line_MHz": 2.39}, "O4": {"Vzz_1e21_V_per_m2": 14.3, "asymmetry": 0.36, "isotope": "17O", "quadrupole_coupling_size_MHz": 8.83, "highest_NQR_line_MHz": 2.59}, "O5": {"Vzz_1e21_V_per_m2": 12.6, "asymmetry": 0.16, "isotope": "17O", "quadrupole_coupling_size_MHz": 7.81, "highest_NQR_line_MHz": 2.33}, "O6": {"Vzz_1e21_V_per_m2": 14.0, "asymmetry": 0.46, "isotope": "17O", "quadrupole_coupling_size_MHz": 8.67, "highest_NQR_line_MHz": 2.5}}}, "structure": {"cell": {"a": 9.328, "b": 8.63, "c": 5.054, "beta": 96.25}, "sites": [["Ni", "2a", 0, 0, 0], ["Ni", "2a", 0, 0.3314, 0], ["Ni", "2a", 0, 0.6637, 0], ["Ni", "2b", 0, 0.4887, 0.5], ["Ni", "2b", 0, 0.8428, 0.5], ["As", "4c", 0.1846, 0.1662, 0.5522], ["O", "4c", 0.0905, 0.4939, 0.8451], ["O", "4c", 0.0928, 0.8314, 0.8615], ["O", "4c", 0.1175, 0.1676, 0.8567], ["O", "4c", 0.1304, 0.009, 0.3735], ["O", "4c", 0.1305, 0.6623, 0.3836], ["O", "4c", 0.1309, 0.3276, 0.3768]], "relaxed_in": "r²SCAN+U (U = 2.4 eV on Ni)", "starting_structure": "a calculated one from the Materials Project"}, "ground_state": {"method": "r²SCAN+U", "program": "our DFT code", "energy_above_hull_meV_per_atom": 96, "magnetic_order": "ferrimagnetic"}, "notes_on_the_results": {"notes": ["By Löwdin's projections, As's p orbital along the axis of Vzz holds 0.65 electrons, and the two across it 0.66 each on average. These counts move charge from anions to cations, so they compare only between sites with like neighbours, and to about 0.03 electron. In our tests an imbalance of under 0.2 electron followed the gradient poorly.", "The gradient at Ni1, Ni2, Ni3, Ni4 and Ni5 is less sure than the known error says. In our repeats of gradients over 0.3 × 10²¹ V/m² that passed our other checks, our DFT code's and VASP's sizes differed by over a quarter at 17 of 48 sites of Ni and 12 of 44 of Ir, against 4% of all others.", "Where the asymmetry is near 1, Vzz's sign and axis say little.", "The remaining notes are on the crystal's structure and ground state.", "The crystal's relaxation began in space group C2/m with 19 atoms in the primitive cell, and didn't keep that symmetry.", "The electrons with a U may settle in several states, and this is the lowest that a search found in this cell."]}, "run_times": {"this_property": ["Our DFT code, r²SCAN+U single point with electric field gradients (19 atoms, 448 k-points, spin-polarised): 2.3 min on 16 vCPUs (AMD EPYC).", "Our DFT code, r²SCAN+U single point (19 atoms, 448 k-points, spin-polarised): 2.8 min on 16 vCPUs (AMD EPYC).", "Together these used 81 vCPU-minutes."]}}